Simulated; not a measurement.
{"formula": "SrVO3", "space_group": "Cmcm", "property": "orbital make-up of the electronic states", "method": {"name": "r²SCAN+U (U = 1 eV on V), with Löwdin's projections of the states", "program": "our DFT code", "known_error": "In our tests on eleven compounds of Cr to Ni, VASP's U, which acts on other orbitals than our DFT code's, gave the d states 1 to 9 points more of the valence edge, in one made the lowest empty state another band's, and moved the d states' centre up by up to 0.4 eV and the anion's p down by up to 0.6 in the five where those were compared, while another choice of orbitals often changes a share by 10 to 60% of itself."}, "notes": ["Our DFT code projects the states on free atoms' orbitals, made orthogonal by Löwdin's method, and our own script averages over energy, so counts and shares are approximate.", "A shell's centre is the mean energy of the middle 80% of its filled states, over all its element's atoms, and its marks are the means around their 10% and 90% points. Its count includes its share of the bonds, so a formally empty shell has one too.", "What a shell has below the lowest energy that is counted, as in the 2s bands of N, O and F, is left out, so its count can be short.", "Energies are from the valence-band top, and states are counted down to −12 eV. A shell may have gaps between its marks, so its centre is a mean and needn't be a level. Weight in a distant band can pull a mark far out, and the centre too.", "The U lowers the filled states of the shell that it acts on and raises the empty ones, so these figures depend on its size.", "The shares of the highest filled and the lowest empty state are means over any states that are degenerate with them. Those within 0.3 eV can differ, since a flatter band nearby can outweigh that state.", "The rest of the states lies in shells that aren't named, such as most elements' outer s, or in no orbital, as between the atoms. At the lowest empty state it is so large that the named shells are a poor description. Most metals' empty p shells aren't projected on, so their neighbours' counts and shares take in part of that weight.", "The empty d shell of Sr is projected on for the shares, and not for the counts.", "The d shell of Sr is wide enough to take in part of the neighbours' states, so its weight in the filled states can be too high.", "The remaining notes are on the crystal's structure and ground state.", "r²SCAN+U can choose the wrong magnetic order, or give one to a crystal that really has none.", "A U can give moments to a compound with one d electron that really has none, as it does the metal SrVO₃, and VO₂, whose ions really pair."], "caution": "The crystal's structure or ground state is in some doubt; see the notes after the results.", "structure": {"cell": {"a": 5.6, "b": 12.199, "c": 5.352}, "sites": [["Sr", "4c", 0, 0.1096, 0.25], ["V", "4c", 0, 0.4451, 0.25], ["O", "4c", 0, 0.3081, 0.25], ["O", "8e", 0.2802, 0, 0]], "relaxed_in": "r²SCAN+U (U = 1 eV on V)", "starting_structure": "a guess, made by putting other elements into another crystal's structure, and relaxing or resizing it with learned potentials"}, "values": {"filled_shells": {"V 3d": {"electrons_per_atom": 3.0, "centre_eV": -3.5, "lower_mark_eV": -5.3, "upper_mark_eV": 0.0}, "O 2p": {"electrons_per_atom": 5.0, "centre_eV": -3.81, "lower_mark_eV": -5.1, "upper_mark_eV": -2.5}}, "shares_within_0.3_eV_of_the_valence_band_top_percent": {"V 3d": 80, "O 2p": 17, "Sr 4d": 1, "the rest": 2}, "shares_within_0.3_eV_of_the_conduction_band_bottom_percent": {"V 3d": 59, "O 2p": 14, "Sr 4d": 7, "the rest": 20}, "shares_of_the_highest_filled_state_percent": {"V 3d": 81, "O 2p": 17, "Sr 4d": 1, "the rest": 1}, "shares_of_the_lowest_empty_state_percent": {"V 3d": 43, "O 2p": 7, "Sr 4d": 5, "the rest": 45}, "other_spins_edge_below_the_valence_band_top_eV": 2.07, "other_spins_edge_above_the_conduction_band_bottom_eV": 0.09, "top_and_bottom_have_opposite_spins": false}, "ground_state": {"method": "r²SCAN+U", "program": "our DFT code", "energy_above_hull_meV_per_atom": 67, "magnetic_order": "ferromagnetic", "kind_of_order_is_decided_in_this_method": false}, "notes_on_the_results": {"notes": ["The remaining notes are on the crystal's structure and ground state.", "The crystal lies 67 meV per atom above another structure of this formula, one built by analogy with a form of CaVO₃, in space group Cmmm.", "Another structure of this formula, a measured one (COD 1512117) in space group Pm-3m, lies 56 meV per atom below the crystal.", "The magnetic order is undecided, since the lowest states are too close to rank with confidence.", "The gap depends on the order: in r²SCAN+U and on the same k-points, another state, with opposed spins and no net moment, has a gap that is 0.06 eV wider.", "The electrons with a U may settle in several states, and this is the lowest that a search found in this cell."]}, "run_times": {"this_property": ["Our DFT code, r²SCAN+U single point with density of states, 2 runs (10 atoms, 5×5×5 k-mesh, 11×11×11 k-mesh for the density of states, spin-polarised): 30 to 36 s each on 16 vCPUs (AMD EPYC).", "Of these, the runs added for the analysis of the shells (methods run: r²SCAN+U) used 9.6 vCPU-minutes.", "Of these, the runs added for the analysis of the band edges (methods run: r²SCAN+U) used 8.0 vCPU-minutes.", "A calculation may also rest on runs that weren't added for it."]}}